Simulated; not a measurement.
{"formula": "Fe2NiPd9", "space_group": "P4/mmm", "property": "magnetocrystalline anisotropy and orbital moments", "method": {"name": "r²SCAN with spin–orbit coupling, in the projected form, by second variation, summed by tetrahedra", "program": "dft", "known_error": "On 20 ferromagnetic metals in our tests, given their measured structures and orders, it had the measured easy direction for 16 and the anisotropy constant within a factor of two for 10, but another order can reverse its sign. r²SCAN has no unique form for spins that can tilt. On 60 random magnets with small cells, in the DFT code but with smearing, older PAW data and coarser k-meshes, the spin–orbit part in its multicollinear form, which we trust less, differed from the projected form's by a median of 21%, and had the other sign for 6. In the projected form, second variation came within 10% of self-consistent runs for 56 of the 58 of those that had both."}, "notes": ["The anisotropy is for 0 K, and includes the dipolar energy. We haven't tested the orbital moments against measurements.", "An element's sites are numbered as they come in the structure.", "The remaining notes are on the crystal's structure and ground state.", "r²SCAN puts the magnetic metals Cr, Fe and Co too low in energy beside many of their compounds, so one that has been made can seem unstable, most of all where that element is among its competing phases.", "r²SCAN can give a metal moments that are too large, or that the real one lacks, and can choose the wrong order."], "values": {"anisotropy_constant_MJ_per_m3": -0.87, "anisotropy_energy_meV_per_magnetic_atom": -0.31, "easy_plane_at_right_angles_to": "c", "direction_is_clear_of_the_k_point_error": true, "field_that_turns_it_out_of_the_plane_T": 2.9, "spin_magnetisation_T": 0.75, "orbital_moments_μB": {"spins along c": {"Fe": 0.061, "Ni": 0.073, "Pd1": 0.033, "Pd2": 0.035, "Pd3": 0.034, "Pd4": 0.036}, "spins along a": {"Fe": 0.062, "Ni": 0.089, "Pd1": 0.031, "Pd2": 0.036, "Pd3": 0.033, "Pd4": 0.037}}}, "structure": {"cell": {"a": 3.856, "c": 11.516}, "sites": [["Fe", "2g", 0, 0, 0.3296], ["Ni", "1a", 0, 0, 0], ["Pd", "1c", 0.5, 0.5, 0], ["Pd", "2e", 0, 0.5, 0.5], ["Pd", "2h", 0.5, 0.5, 0.3334], ["Pd", "4i", 0, 0.5, 0.1671]], "relaxed_in": "r²SCAN", "starting_structure": "a calculated one from the Alexandria database"}, "ground_state": {"method": "r²SCAN", "program": "dft", "energy_above_hull_meV_per_atom": 38, "magnetic_order": "ferromagnetic"}, "notes_on_the_results": {"notes": ["Spin–orbit coupling is added to the collinear state by second variation. In r²SCAN the spin moments within atomic spheres are Fe 3.55, Ni 1.19, Pd1 0.34, Pd2 0.36, Pd3 0.36, Pd4 0.35 μB. The magnetic atoms are taken to be those of Fe and Ni.", "The spins lie in the plane at right angles to c. Along c they cost 0.311 meV per magnetic atom more, so K = −0.87 MJ/m³, to within about 0.04 from the k-points and how they are summed.", "In meV per magnetic atom, the energy along a less that along c is made of −0.277 from spin–orbit coupling in second variation with smearing, −0.026 from removing the smearing and −0.008 from the dipolar fields between the atoms (without a sample's shape). Half the change in each element's spin–orbit energy is Fe −0.034, Ni −0.016, Pd −0.227. That splits what two elements cause together equally between them, and would add up to the first part if second order were exact.", "Orbital moments are means over a site's atoms, projected on orthogonalised (Löwdin) atomic orbitals, in second variation, and positive where parallel to the atom's spin.", "As a magnet it has no easy axis, and so no magnetic hardness.", "The dipolar part is summed over the spin density of the run without spin–orbit coupling. It leaves out each atom's field on itself, taking an atom to be all the points that lie nearest to it.", "In its projected form, r²SCAN sees the spin density only along the direction that is being tested, so a tilt of the spins away from that direction has no exchange field.", "The finest k-mesh has 2,304 points. The directions' energies are summed on it by tetrahedra, which have no smearing but converge more slowly with the k-mesh. The density, the spin and orbital moments and the elements' shares have a Gaussian smearing of 0.1 eV. The PAW data and the cutoff, of 561 eV, are the defaults of the DFT code."]}, "run_times": {"this_property": ["r²SCAN single point (12 atoms, 288 k-points, spin-polarised): 84 s on 8 vCPUs (Intel Xeon).", "NumPy and SciPy, dipolar sum over the spin density: 9 s on 8 vCPUs (Intel Xeon).", "r²SCAN single point with force-theorem magnetic anisotropy, continued from the converged state (12 atoms, 288 k-points, 2,304-point k-mesh for the non-self-consistent bands, spin-polarised): 6.8 min on 8 vCPUs (Intel Xeon).", "Together these used 67 vCPU-minutes."]}}